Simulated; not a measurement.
{"formula": "ScRuAl", "space_group": "Imma", "property": "plasma frequency and Fermi velocity", "method": {"name": "r²SCAN", "program": "The DFT code and BoltzTraP2 26.3.1", "known_error": "In our tests on 28 metals, its plasma frequencies missed the measured ones by 13% in the median and were mostly too high, most of all in the magnets Fe and FeSn, at 1.7 and 2.6 times the measured."}, "notes": ["BoltzTraP2 interpolated the bands from 1197 irreducible k-points. The sums over the Fermi surface are at 300 K, without spin–orbit coupling. The plasma frequency is Drude's, unscreened. All electrons are taken to have one mean free path λ, which isn't calculated. Correlations that make electrons heavier are left out.", "These are the figures of the magnetic order that is given, and can change much with that order."], "caution": "The crystal's structure or ground state is in some doubt; see the notes after the results.", "values": {"plasma_frequency_eV": 3.99, "rms_fermi_velocity_1e5_m_per_s": 4.64, "resistivity_times_mean_free_path_1e-16_ohm_m2": 15.5, "lowest_plasma_frequency_eV": 2.98, "highest_plasma_frequency_eV": 4.82, "resistivity_times_mean_free_path_along_best_axis_1e-16_ohm_m2": 10.7, "resistivity_times_mean_free_path_along_worst_axis_1e-16_ohm_m2": 25.0}, "structure": {"cell": {"a": 5.321, "b": 5.544, "c": 6.761}, "sites": [["Sc", "4e", 0, 0.25, 0.6454], ["Ru", "4a", 0, 0, 0], ["Al", "4c", 0.25, 0.25, 0.25]], "relaxed_in": "r²SCAN", "starting_structure": "a calculated one from the Alexandria database"}, "ground_state": {"method": "r²SCAN", "program": "dft", "energy_above_hull_meV_per_atom": 42, "magnetic_order": "antiferromagnetic", "kind_of_order_is_decided_in_this_method": false}, "notes_on_the_results": {"notes": ["The plasma frequency is 4.82 eV along c, 3.96 along a and 2.98 along b, with a root mean square of 3.99. On their own k-mesh, these sums have 0.47 states per eV and atom at the Fermi level.", "The resistivity times λ is 10.7 × 10⁻¹⁶ Ω m² along c, 16.6 along a and 25.0 along b, with a harmonic mean of 15.5.", "The remaining notes are on the crystal's structure and ground state.", "Another structure of this formula, one from OQMD in space group I4mm, lies 39 meV per atom below the crystal.", "The magnetic order is undecided, since the lowest states are too close to rank with confidence. DFT often gives a metal weak moments that the real one lacks, so this one's may not be real."]}, "run_times": {"this_property": ["r²SCAN single point with band energies, 8 runs (12 atoms, 504 k-points, spin-polarised): from 9 s (bands at 75 k-points) to 55 s (bands at 599 k-points) on 16 vCPUs, summing to 2.9 min.", "BoltzTraP2, band interpolation and Boltzmann transport, 4 runs (12 atoms): from 8 s (18 bands, 75 irreducible k-points) to 22 s (20 bands, 1,197 irreducible k-points) on 4 vCPUs (AMD EPYC), summing to 52 s.", "Together these used 50 vCPU-minutes."]}}